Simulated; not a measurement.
{"formula": "LiRuPdSi", "space_group": "F-43m", "property": "relaxed structure and formation energy", "method": {"name": "r²SCAN", "program": "dft", "known_error": "On alloys and other crystals with few anions or none in our tests, it missed measured formation enthalpies by 0.05 eV per atom and volumes by 1.5% on average. Its competing phases and elements may have used any of our builds. Put on one zero, their energies agreed within 0.13 meV per atom in nine of ten, but about one magnetic run in fifty ended in another state."}, "notes": ["A learned potential took the relaxation's first steps, and DFT finished it. No distortion of lower symmetry was looked for, except any that an order of spins or orbitals brings, so the crystal may be unstable against one.", "The hull is built from a list of measured and predicted phases of these elements, in the same method. Most of those were relaxed by a learned potential and then loosely by DFT, which in a few left the potential's cell as it was.", "In our tests the cohesive energies of 22 transition metals missed by 0.4 eV per atom on average, and a compound carries its elements' errors in proportion.", "The states at the Fermi level are averaged over about 0.1 eV.", "Our list of phases has no other structure of this formula, so none was compared."], "values": {"formation_energy_eV_per_atom": -0.602, "energy_above_hull_meV_per_atom": 0, "cohesive_energy_eV_per_atom": 4.76, "band_gap_eV": 0.0, "states_at_fermi_level_per_eV_per_atom": 0.28, "unenhanced_sommerfeld_coefficient_mJ_per_K2_per_mol_of_atoms": 0.66, "density_g_per_cm3": 8.28, "volume_Å3_per_atom": 12.16, "magnetic_order": "none", "dimensions_of_bonding": 3, "is_polar": false, "nearest_neighbours_Å": {"Li–Pd": 2.51, "Li–Ru": 2.51, "Ru–Si": 2.51}, "neighbours": {"Li": "4 Ru at 2.51 Å, 4 Pd at 2.51 Å and 6 Si at 2.90 Å", "Ru": "4 Li at 2.51 Å, 4 Si at 2.51 Å and 6 Pd at 2.90 Å", "Pd": "4 Li at 2.51 Å, 4 Si at 2.51 Å and 6 Ru at 2.90 Å", "Si": "4 Ru at 2.51 Å, 4 Pd at 2.51 Å and 6 Li at 2.90 Å"}, "lowest_mixture_of_other_formulas": [{"formula": "LiRu6Si5", "space_group": "Cmmm", "share_of_atoms": 0.5, "formation_energy_eV_per_atom": -0.642, "structure_is_by_analogy": true}, {"formula": "Li5Pd6Si", "space_group": "Cmmm", "share_of_atoms": 0.5, "formation_energy_eV_per_atom": -0.55, "structure_is_from": "Alexandria"}], "energy_above_that_mixture_meV_per_atom": -6}, "structure": {"cell": {"a": 5.794}, "sites": [["Li", "4a", 0, 0, 0], ["Ru", "4c", 0.25, 0.25, 0.25], ["Pd", "4d", 0.75, 0.75, 0.75], ["Si", "4b", 0.5, 0.5, 0.5]], "relaxed_in": "r²SCAN", "before_relaxation": {"source": "a calculated one from the Alexandria database", "space_group": "F-43m", "cell": {"a": 5.846}, "sites": [["Li", "4a", 0, 0, 0], ["Ru", "4c", 0.25, 0.25, 0.25], ["Pd", "4d", 0.75, 0.75, 0.75], ["Si", "4b", 0.5, 0.5, 0.5]]}}, "notes_on_the_results": {"notes": ["The formation energy is relative to bcc Li, hcp Ru, fcc Pd (ferromagnetic in r²SCAN, unlike the real metal; the moments lower that metal by about 10 meV per Pd atom) and diamond Si.", "No lower state came from starting with parallel spins."]}, "run_times": {"relaxation_and_ground_state": ["The learned potential PET-MAD, first guess at the structure, which DFT may not use (4 atoms): 14 s on 4 vCPUs (AMD EPYC).", "r²SCAN single point, 4 runs (4 atoms): from 6 s (9×9×9 k-mesh, light settings) to 8 s (9×9×9 k-mesh, spin-polarised, light settings) on 4 vCPUs (Intel Xeon), summing to 29 s.", "r²SCAN relaxation, 2 runs (4 atoms, 4 steps): 9 s (9×9×9 k-mesh) and 17 s (16×16×16 k-mesh) on 4 vCPUs (Intel Xeon).", "r²SCAN single point with band energies (4 atoms, 1,024 k-points, bands at 145 k-points): 12 s on 4 vCPUs (Intel Xeon).", "Together these used 5.4 vCPU-minutes."]}}